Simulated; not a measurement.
{"formula": "SbSiSe3", "space_group": "R-3", "property": "band gap under pressure", "method": {"name": "r²SCAN+rVV10, from cells of slightly less and more volume with the shape and atoms relaxed, at 0 K", "program": "dft", "known_error": "In our tests of r²SCAN on nine mostly stiff crystals without moments, the gap's dE/d ln V was on average 1.0 eV from the measured one and its dE/dP 7 meV per GPa, though a soft crystal's error per GPa can be many times that."}, "notes": ["Its molecules, chains or layers are only weakly bound to one another, so the modulus, and any slope per GPa, is rough.", "The slopes leave out spin–orbit coupling, which can change them.", "The remaining notes are on the crystal's structure and ground state.", "Without spin–orbit coupling, a narrow gap in r²SCAN+rVV10 of a compound of Sb, Te, Hg or Tl can be too wide as well as too narrow."], "structure": {"cell": {"a": 6.701, "c": 20.375}, "sites": [["Sb", "6c", 0, 0, 0.1663], ["Si", "6c", 0, 0, 0.4439], ["Se", "18f", 0.0004, 0.3259, 0.5902]], "relaxed_in": "r²SCAN+rVV10", "starting_structure": "a guess, made by putting other elements into a known structure and scaling its cell"}, "values": {"gap_slope_with_pressure_meV_per_GPa": -136, "gap_slope_with_log_volume_eV": 3.32, "least_direct_gap_slope_with_log_volume_eV": 3.32, "hydrostatic_bulk_modulus_GPa": 24.5}, "ground_state": {"method": "r²SCAN+rVV10", "program": "dft", "energy_above_hull_meV_per_atom": 24, "band_gap_eV": 0.73, "band_gap_with_spin_orbit_eV": 0.65, "magnetic_order": "none"}, "notes_on_the_results": {"notes": ["With 2% less and more volume (steps of 0.02 in ln V), and the shape and atoms relaxed, the pressure changes by +0.55 and −0.43 GPa, which is a bulk modulus of 24.5 GPa. Each 1% of volume changes a by 0.14% and c by 0.72%.", "The r²SCAN+rVV10 gap changes by −68 meV when squeezed and by +65 meV when stretched, so dE/d ln V is 3.32 eV and dE/dP is −135.5 meV per GPa.", "The gap stays direct, so the least direct gap has nearly the same slope."]}, "run_times": {"this_property": ["r²SCAN+rVV10 relaxation in a fixed cell, 7 runs (10 atoms, 196 k-points): from 6 s (1 step) to 15 s (5 steps) on 16 vCPUs (AMD EPYC), summing to 64 s.", "r²SCAN+rVV10 single point with band energies, 3 runs (10 atoms, 98 k-points, bands at 35 k-points): 5 to 6 s each on 16 vCPUs (AMD EPYC), summing to 17 s.", "Together these used 22 vCPU-minutes."]}}